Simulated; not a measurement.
{"formula": "CsBiCrCl6", "space_group": "C2", "property": "relaxed structure and formation energy", "method": {"name": "r²SCAN+U+rVV10 (U = 1 eV on Cr)", "program": "dft", "known_error": "On oxides and halides with a U in our tests, it missed measured formation enthalpies by 0.03 eV per atom and volumes by 2% on average. Its competing phases and elements may have used any of our builds. Put on one zero, their energies agreed within 0.13 meV per atom in nine of ten, but about one magnetic run in fifty ended in another state."}, "notes": ["A learned potential took the relaxation's first steps, and DFT finished it. No distortion of lower symmetry was looked for, except any that an order of spins or orbitals brings, so the crystal may be unstable against one.", "The values with spin–orbit coupling rest on a further run, with no atom moved and the spins started along c. All the others leave it out. In our tests on four compounds of Pb, formation energies lay 0.12 eV per atom below measured enthalpies on average without the coupling, and 0.03 below with it.", "The hull is built from a list of measured and predicted phases of these elements, in the same method. Most of those were relaxed by a learned potential and then loosely by DFT, which in a few left the potential's cell as it was.", "The energies of the metals with a U, and of O₂, F₂ and Cl₂, each have a shift that is fitted to measured formation enthalpies.", "A label such as Cl1 counts that element's sites, in the structure's order.", "The formation energy is relative to bcc Cs, rhombohedral Bi, Cr's fitted energy and Cl₂'s fitted energy.", "Our list of phases has no other structure of this formula, so none was compared.", "In our tests on five chlorides and bromides, the gap in r²SCAN with a U was up to 1.5 eV too narrow.", "With spin–orbit coupling a gap in r²SCAN+U+rVV10 is usually too narrow, so it needn't be nearer the real one than the gap without.", "r²SCAN+U+rVV10 can choose the wrong magnetic order, or give one to a crystal that really has none."], "caution": "Some of these results are doubtful; see the notes after them.", "values": {"formation_energy_eV_per_atom": -1.472, "energy_above_hull_meV_per_atom": 63, "band_gap_eV": 1.66, "gap_is_direct": false, "least_direct_gap_eV": 1.69, "density_g_per_cm3": 3.29, "volume_Å3_per_atom": 34.03, "magnetic_order": "ferromagnetic", "kind_of_order_is_decided_in_this_method": false, "net_moment_μB_per_formula_unit": 4.0, "formation_energy_with_spin_orbit_eV_per_atom": -1.424, "band_gap_with_spin_orbit_eV": 1.45, "dimensions_of_bonding": 3, "is_polar": true, "nearest_neighbours_Å": {"Cr–Cl": 2.4, "Bi–Cl": 2.64, "Cs–Cl": 3.41}, "neighbours": {"Cs": "6 Cl (2 at 3.41, 2 at 3.42 and 2 at 3.46 Å) [CsCl₆ octahedron, angles 78 to 108°]", "Bi": "6 Cl (2 at 2.64, 2 at 2.74 and 2 at 2.79 Å) [BiCl₆ octahedron, angles 75 to 104°]", "Cr": "6 Cl (2 at 2.40, 2 at 2.43 and 2 at 2.82 Å) [CrCl₆ octahedron, uneven bonds, angles 85 to 99°]", "Cl1": "1 Cr at 2.40 Å, 1 Bi at 2.79 Å (Cr–Cl–Bi 98°) and 1 Cs at 3.41 Å", "Cl2": "1 Cr at 2.43 Å, 1 Bi at 2.74 Å (Cr–Cl–Bi 100°) and 1 Cs at 3.42 Å", "Cl3": "1 Bi at 2.64 Å, 1 Cr at 2.82 Å (Bi–Cl–Cr 93°) and 1 Cs at 3.46 Å"}, "shortest_distances_of_other_pairs_Å": {"Bi–Cr": 3.92}, "lowest_mixture_of_other_formulas": [{"formula": "CsBi2Cl7", "space_group": "Pnma", "share_of_atoms": 0.37, "formation_energy_eV_per_atom": -1.429, "structure_is_by_analogy": true}, {"formula": "Cs3Cr2Cl9", "space_group": "P6_3/mmc", "share_of_atoms": 0.346, "formation_energy_eV_per_atom": -1.889, "structure_is_from": "the Materials Project"}, {"formula": "CrCl3", "space_group": "R-3", "share_of_atoms": 0.247, "formation_energy_eV_per_atom": -1.428, "structure_is_from": "the Materials Project"}, {"formula": "Bi", "share_of_atoms": 0.037}], "energy_above_that_mixture_meV_per_atom": 63}, "structure": {"cell": {"a": 6.959, "b": 11.563, "c": 7.621, "beta": 92.85}, "sites": [["Cs", "2a", 0, 0, 0], ["Bi", "2b", 0, 0.3422, 0.5], ["Cr", "2b", 0, 0.6809, 0.5], ["Cl", "4c", 0.1291, 0.534, 0.6943], ["Cl", "4c", 0.1689, 0.8263, 0.6781], ["Cl", "4c", 0.1878, 0.2013, 0.7203]], "relaxed_in": "r²SCAN+U+rVV10 (U = 1 eV on Cr)", "before_relaxation": {"source": "a calculated one from the Alexandria database", "space_group": "C2", "cell": {"a": 7.14, "b": 11.822, "c": 7.719, "beta": 93.15}, "sites": [["Cs", "2a", 0, 0, 0], ["Bi", "2b", 0, 0.3412, 0.5], ["Cr", "2b", 0, 0.6787, 0.5], ["Cl", "4c", 0.1208, 0.5351, 0.6922], ["Cl", "4c", 0.1696, 0.8204, 0.6716], ["Cl", "4c", 0.1821, 0.2046, 0.7215]]}}, "notes_on_the_results": {"notes": ["Another state ties with parallel spins, which are shown by convention.", "The lowest orders that were compared lie within 1 meV per magnetic atom of each other, so in this method the crystal would order only below about 10 K, if at all, unless other pairs of spins couple more strongly.", "Through its 6 Cl, Bi shares edges with 3 Cr. Through its 6 Cl, Cr shares edges with 3 Bi. That count leaves out Cs.", "The magnetic order is undecided, since the lowest states are too close to rank with confidence.", "The gap depends on the order: in r²SCAN+U+rVV10 and on the same k-points, another state, with opposed spins and no net moment, has a gap that is 0.08 eV wider.", "Occupations of the d shells' natural orbitals, out of 1 for each spin, with U = 1 eV on Cr: Cr, majority 0.99 × 3, 0.98, 0.26 and minority 0.17, 0.08, 0.05, 0.04 × 2.", "The electrons with a U may settle in several states, and this is the lowest that a search found in this cell.", "The band gap is indirect, from the zone-boundary point k = (0, 0, 0.5) to the zone-boundary point k = (0, 1, 0.5). Both edges of the gap belong to the majority spin. The least direct gap within one spin lies at the zone-boundary point k = (0, 1, 0.5). Here k is in the reciprocal axes of the conventional cell."]}, "run_times": {"relaxation_and_ground_state": ["The learned potential PET-OMat, first guess at the structure, which DFT may not use (9 atoms): 7 s on 4 vCPUs (AMD EPYC).", "r²SCAN+U+rVV10 single point, 8 runs (9 atoms, spin-polarised): from 18 s (16 k-points, light settings) to 32 s (40 k-points, light settings) on 4 vCPUs (Intel Xeon), summing to 3.7 min.", "r²SCAN+U+rVV10 single point, 7 runs (spin-polarised): from 7 s (18 atoms, 16 k-points, light settings) to 45 s (18 atoms, 64 k-points) on 16 vCPUs (Intel Xeon), summing to 2.6 min.", "r²SCAN+U+rVV10 search for the lowest filling of the orbitals, 2 runs (9 atoms, spin-polarised, light settings): 24 s (12 k-points) and 31 s (8 k-points) on 4 vCPUs (Intel Xeon).", "r²SCAN+U+rVV10 relaxation (9 atoms, 32 k-points, spin-polarised, 10 steps): 26 s on 16 vCPUs (Intel Xeon).", "r²SCAN+U+rVV10 single point with band energies, 4 runs (9 atoms, spin-polarised): from 9 s (3×3×3 k-mesh, bands at 17 k-points) to 40 s (128 k-points, bands at 76 k-points) on 16 vCPUs, summing to 1.8 min.", "r²SCAN+U+rVV10+SOC single point with band energies, 2 runs (9 atoms, 3×3×3 k-mesh): 13 s (with a search for the band edges over many further k-points) and 15 s (bands at 17 k-points) on 16 vCPUs (Intel Xeon).", "Together these used 1.7 vCPU-hours."]}}